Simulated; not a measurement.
{"material": "Zr(0001) on Ti-ended TiB₂(0001) (aluminium diboride structure)", "family": "metal films on borides", "design": {"metal": "Zr(0001)", "substrate": "TiB2(0001):Ti"}, "interface": "Zr(0001) on Ti-ended TiB₂(0001) (aluminium diboride structure)", "metal_structure": "hcp", "model": "A clean film on a clean face, at 0 K. It is strained to a common cell with at least six of its atoms to a layer, and never to a smaller one or a multiple of that, even where the two lattices match, so it usually meets the face at many different sites. The work of adhesion is the work to part them, or twice the metal's surface energy if that is less. The contact angle follows from it by the Young–Dupré equation.", "method": "r²SCAN+rVV10 with PAW at 450 eV, in the DFT code. The learned potential PET-MAD searched for the face's reconstruction and the film's placing, and DFT relaxed the lowest that it found, with the ceramic's lower half held and the film's outer layers rigid. There is no dipole correction. Each material's crystal and surface energy, and an insulator's band edges, were calculated once beforehand, and aren't among this design's timed runs.", "check_against_measurements": {"summary": "The work of adhesion was compared with published wetting, mostly read at second hand (Samsonov 1973, Passerone 2006 and 2007, and others). Nearly all is of liquid drops, whose works were divided by 0.78, the median ratio of the liquids' measured tensions to the calculated surface energies. On 18 pairs, changes were 1.21 J/m² off, against 1.36 for predicting none. All 18 were calculated to wet fully, though 13 were measured at over 90°, perhaps on oxidised faces. Each value is then twice the metal's surface energy, whatever the substrate. With one disputed pair, Cu on TiB₂, the method is no better than predicting no change. The height is unchecked. Those pairs are all on TiB₂, ZrB₂ and HfB₂, so the other borides are unchecked, as are films of Sb, Bi and compounds.", "properties": {"work of adhesion": {"bar": "missed, with an error in a change of 1.21 J/m² where at most 0.45 was allowed, and 55% of signs right where 80% were needed", "least_change_taken_as_resolved": "1.3 J/m²"}}}, "caution": "Some of these results are doubtful; see the notes after them.", "work_of_adhesion_J_per_m2": 3.9, "work_to_part_J_per_m2": 4.23, "work_to_part_before_sides_relax_J_per_m2": 4.3, "work_to_part_by_PET_MAD_J_per_m2": 3.97, "given_back_as_sides_relax_J_per_m2": {"film": 0.06, "ceramic": 0.02}, "contact_angle_degrees": 0, "metal_surface_energy_J_per_m2": 1.95, "ceramic_surface_energy_mean_of_both_faces_J_per_m2": 4.68, "first_layer_above_highest_ceramic_atom_angstrom": 2.6, "first_layer_to_nearest_ceramic_atom": {"Zr–Ti": {"least_angstrom": 2.76, "mean_angstrom": 2.89, "film_atoms": 12, "film_atoms_near_the_least": 12, "near_means_within_angstrom": 0.35}, "Zr–B": {"least_angstrom": 4.1, "mean_angstrom": 4.25, "film_atoms": 12, "film_atoms_near_the_least": 11, "near_means_within_angstrom": 0.35}}, "in_the_top_angstrom_of_a_cell_of_the_bare_face": "1 Ti", "area_angstrom2": 102.9, "film_principal_strains": [-0.0271, -0.0271], "angle_as_laid_between_film_shortest_in_plane_bond_and_face_shortest_repeat_degrees": 16.1, "k_mesh": [3, 3, 1], "structure_relaxed_by_PET_MAD": {"cell_angstrom": [[-10.579, 2.618, 0.0], [-7.556, -7.853, 0.0], [0.0, 0.0, 29.446]], "elements": ["Ti", "Ti", "Ti", "Ti", "Ti", "Ti", "Ti", "Ti", "Ti", "Ti", "Ti", "Ti", "Ti", "B", "B", "B", "B", "B", "B", "B", "B", "B", "B", "B", "B", "B", "B", "B", "B", "B", "B", "B", "B", "B", "B", "B", "B", "B", "B", "Ti", "Ti", "Ti", "Ti", "Ti", "Ti", "Ti", "Ti", "Ti", "Ti", "Ti", "Ti", "Ti", "B", "B", "B", "B", "B", "B", "B", "B", "B", "B", "B", "B", "B", "B", "B", "B", "B", "B", "B", "B", "B", "B", "B", "B", "B", "B", "Ti", "Ti", "Ti", "Ti", "Ti", "Ti", "Ti", "Ti", "Ti", "Ti", "Ti", "Ti", "Ti", "B", "B", "B", "B", "B", "B", "B", "B", "B", "B", "B", "B", "B", "B", "B", "B", "B", "B", "B", "B", "B", "B", "B", "B", "B", "B", "Zr", "Zr", "Zr", "Zr", "Zr", "Zr", "Zr", "Zr", "Zr", "Zr", "Zr", "Zr", "Zr", "Zr", "Zr", "Zr", "Zr", "Zr", "Zr", "Zr", "Zr", "Zr", "Zr", "Zr", "Zr", "Zr", "Zr", "Zr", "Zr", "Zr", "Zr", "Zr", "Zr", "Zr", "Zr", "Zr", "Zr", "Zr", "Zr", "Zr", "Zr", "Zr", "Zr", "Zr", "Zr", "Zr", "Zr", "Zr"], "positions_angstrom": [[-15.18, -5.213, 13.433], [-13.569, -2.641, 13.433], [-12.045, -0.026, 13.452], [-12.132, -5.292, 13.454], [-10.56, -2.676, 13.463], [-9.092, 0.006, 13.466], [-9.063, -5.233, 13.461], [-7.534, -2.592, 13.479], [-6.076, -0.009, 13.466], [-6.03, -5.158, 13.446], [-4.469, -2.592, 13.449], [-3.019, -0.01, 13.468], [-10.602, 2.659, 13.47], [-7.572, 0.874, 11.878], [-13.611, -4.37, 11.874], [-12.076, -1.758, 11.874], [-4.543, 0.864, 11.874], [-10.581, -4.374, 11.878], [-9.065, -1.748, 11.882], [-9.07, -6.975, 11.87], [-7.553, -4.347, 11.876], [-6.042, -1.739, 11.877], [-16.634, -4.343, 11.874], [-4.521, -4.352, 11.872], [-3.01, -1.745, 11.868], [-10.579, 0.876, 11.874], [-13.619, -6.113, 11.878], [-12.089, -3.509, 11.877], [-10.574, -0.881, 11.872], [-10.583, -6.116, 11.882], [-9.063, -3.492, 11.874], [-7.562, -0.87, 11.871], [-7.558, -6.093, 11.88], [-6.034, -3.474, 11.872], [-4.53, -0.87, 11.876], [-15.116, -3.48, 11.872], [-13.584, -0.874, 11.874], [-1.509, -0.87, 11.881], [-9.085, 1.754, 11.876], [-15.118, -5.232, 10.269], [-13.598, -2.619, 10.27], [-12.086, -0.001, 10.264], [-12.094, -5.239, 10.268], [-10.577, -2.622, 10.266], [-9.07, 0.001, 10.264], [-9.068, -5.233, 10.265], [-7.555, -2.614, 10.264], [-6.049, 0.002, 10.264], [-6.044, -5.228, 10.267], [-4.529, -2.615, 10.265], [-3.023, 0.0, 10.263], [-0.002, 0.006, 10.264], [-7.556, 0.872, 8.652], [-13.601, -4.363, 8.652], [-12.09, -1.745, 8.652], [-4.534, 0.872, 8.652], [-10.579, -4.363, 8.652], [-9.068, -1.745, 8.652], [-9.068, -6.98, 8.652], [-7.556, -4.363, 8.652], [-6.045, -1.745, 8.652], [-16.624, -4.363, 8.652], [-4.534, -4.363, 8.652], [-3.022, -1.745, 8.652], [-10.579, 0.872, 8.652], [-13.601, -6.108, 8.652], [-12.09, -3.49, 8.652], [-10.579, -0.872, 8.652], [-10.579, -6.108, 8.652], [-9.068, -3.49, 8.652], [-7.556, -0.872, 8.652], [-7.556, -6.108, 8.652], [-6.045, -3.49, 8.652], [-4.534, -0.872, 8.652], [-15.113, -3.49, 8.652], [-13.601, -0.872, 8.652], [-1.511, -0.872, 8.652], [-9.068, 1.745, 8.652], [-15.113, -5.235, 6.996], [-13.601, -2.618, 6.996], [-12.09, 0.0, 6.996], [-12.09, -5.235, 6.996], [-10.579, -2.618, 6.996], [-9.068, -0.0, 6.996], [-9.068, -5.235, 6.996], [-7.556, -2.618, 6.996], [-6.045, 0.0, 6.996], [-6.045, -5.235, 6.996], [-4.534, -2.618, 6.996], [-3.022, 0.0, 6.996], [0.0, 0.0, 6.996], [-7.556, 0.872, 5.5], [-13.601, -4.363, 5.5], [-12.09, -1.745, 5.5], [-4.534, 0.872, 5.5], [-10.579, -4.363, 5.5], [-9.068, -1.745, 5.5], [-9.068, -6.98, 5.5], [-7.556, -4.363, 5.5], [-6.045, -1.745, 5.5], [-16.624, -4.363, 5.5], [-4.534, -4.363, 5.5], [-3.022, -1.745, 5.5], [-10.579, 0.872, 5.5], [-13.601, -6.108, 5.5], [-12.09, -3.49, 5.5], [-10.579, -0.873, 5.5], [-10.579, -6.108, 5.5], [-9.068, -3.49, 5.5], [-7.556, -0.873, 5.5], [-7.556, -6.108, 5.5], [-6.045, -3.49, 5.5], [-4.534, -0.873, 5.5], [-15.113, -3.49, 5.5], [-13.601, -0.873, 5.5], [-1.511, -0.873, 5.5], [-9.068, 1.745, 5.5], [-15.284, -8.556, 16.016], [-18.376, -9.286, 16.045], [-19.004, -12.324, 16.088], [-20.71, -7.166, 16.022], [-21.449, -10.225, 16.168], [-14.389, -5.525, 16.094], [-23.77, -8.161, 16.039], [-24.434, -11.336, 16.075], [-17.543, -6.419, 16.086], [-26.669, -8.982, 16.062], [-19.854, -4.191, 16.016], [-22.823, -5.033, 16.07], [-14.057, -7.233, 18.733], [-17.079, -8.1, 18.75], [-17.842, -11.123, 18.75], [-19.361, -5.91, 18.722], [-20.119, -8.944, 18.714], [-20.851, -12.01, 18.713], [-22.394, -6.806, 18.723], [-23.178, -9.851, 18.721], [-16.301, -5.06, 18.726], [-25.411, -7.655, 18.755], [-26.165, -10.73, 18.721], [-21.617, -3.72, 18.727], [-15.329, -8.533, 21.376], [-18.351, -9.405, 21.376], [-19.107, -12.459, 21.376], [-20.618, -7.224, 21.376], [-21.374, -10.278, 21.376], [-14.573, -5.479, 21.376], [-23.641, -8.097, 21.376], [-24.396, -11.15, 21.376], [-17.596, -6.352, 21.376], [-26.663, -8.969, 21.376], [-19.862, -4.17, 21.376], [-22.885, -5.043, 21.376], [-14.069, -7.224, 23.946], [-17.092, -8.097, 23.946], [-17.848, -11.15, 23.946], [-19.359, -5.915, 23.946], [-20.114, -8.969, 23.946], [-20.87, -12.023, 23.946], [-22.381, -6.788, 23.946], [-23.137, -9.842, 23.946], [-16.336, -5.043, 23.946], [-25.404, -7.66, 23.946], [-26.16, -10.714, 23.946], [-21.626, -3.734, 23.946]]}, "structure_relaxed_by_DFT": {"cell_angstrom": [[-10.579, 2.618, 0.0], [-7.556, -7.853, 0.0], [0.0, 0.0, 29.446]], "elements": ["Ti", "Ti", "Ti", "Ti", "Ti", "Ti", "Ti", "Ti", "Ti", "Ti", "Ti", "Ti", "Ti", "B", "B", "B", "B", "B", "B", "B", "B", "B", "B", "B", "B", "B", "B", "B", "B", "B", "B", "B", "B", "B", "B", "B", "B", "B", "B", "Ti", "Ti", "Ti", "Ti", "Ti", "Ti", "Ti", "Ti", "Ti", "Ti", "Ti", "Ti", "Ti", "B", "B", "B", "B", "B", "B", "B", "B", "B", "B", "B", "B", "B", "B", "B", "B", "B", "B", "B", "B", "B", "B", "B", "B", "B", "B", "Ti", "Ti", "Ti", "Ti", "Ti", "Ti", "Ti", "Ti", "Ti", "Ti", "Ti", "Ti", "Ti", "B", "B", "B", "B", "B", "B", "B", "B", "B", "B", "B", "B", "B", "B", "B", "B", "B", "B", "B", "B", "B", "B", "B", "B", "B", "B", "Zr", "Zr", "Zr", "Zr", "Zr", "Zr", "Zr", "Zr", "Zr", "Zr", "Zr", "Zr", "Zr", "Zr", "Zr", "Zr", "Zr", "Zr", "Zr", "Zr", "Zr", "Zr", "Zr", "Zr", "Zr", "Zr", "Zr", "Zr", "Zr", "Zr", "Zr", "Zr", "Zr", "Zr", "Zr", "Zr", "Zr", "Zr", "Zr", "Zr", "Zr", "Zr", "Zr", "Zr", "Zr", "Zr", "Zr", "Zr"], "positions_angstrom": [[-15.148, -5.226, 13.408], [-13.584, -2.622, 13.398], [-12.062, -0.018, 13.442], [-12.109, -5.266, 13.425], [-10.569, -2.654, 13.443], [-9.082, 0.007, 13.454], [-9.063, -5.234, 13.449], [-7.548, -2.608, 13.461], [-6.068, 0.0, 13.446], [-6.036, -5.199, 13.415], [-4.502, -2.598, 13.435], [-3.025, -0.002, 13.465], [-10.593, 2.64, 13.452], [-7.566, 0.872, 11.885], [-13.606, -4.366, 11.881], [-12.081, -1.752, 11.884], [-4.54, 0.869, 11.889], [-10.578, -4.37, 11.887], [-9.066, -1.747, 11.89], [-9.069, -6.978, 11.89], [-7.554, -4.354, 11.888], [-6.045, -1.74, 11.889], [-16.63, -4.354, 11.883], [-4.527, -4.355, 11.882], [-3.015, -1.744, 11.889], [-10.58, 0.872, 11.89], [-13.611, -6.111, 11.884], [-12.088, -3.5, 11.882], [-10.574, -0.877, 11.887], [-10.581, -6.112, 11.89], [-9.065, -3.491, 11.888], [-7.56, -0.871, 11.885], [-7.558, -6.1, 11.887], [-6.04, -3.48, 11.886], [-4.532, -0.871, 11.891], [-15.114, -3.484, 11.876], [-13.591, -0.871, 11.883], [-1.509, -0.871, 11.892], [-9.077, 1.749, 11.887], [-15.116, -5.234, 10.269], [-13.599, -2.618, 10.269], [-12.088, -0.0, 10.27], [-12.092, -5.238, 10.27], [-10.578, -2.621, 10.269], [-9.069, 0.0, 10.268], [-9.068, -5.235, 10.269], [-7.556, -2.616, 10.268], [-6.046, 0.0, 10.269], [-6.044, -5.231, 10.269], [-4.531, -2.615, 10.27], [-3.022, -0.0, 10.27], [-0.002, 0.002, 10.27], [-7.556, 0.872, 8.652], [-13.601, -4.363, 8.652], [-12.09, -1.745, 8.652], [-4.534, 0.872, 8.652], [-10.579, -4.363, 8.652], [-9.068, -1.745, 8.652], [-9.068, -6.98, 8.652], [-7.556, -4.363, 8.652], [-6.045, -1.745, 8.652], [-16.624, -4.363, 8.652], [-4.534, -4.363, 8.652], [-3.022, -1.745, 8.652], [-10.579, 0.872, 8.652], [-13.601, -6.108, 8.652], [-12.09, -3.49, 8.652], [-10.579, -0.872, 8.652], [-10.579, -6.108, 8.652], [-9.068, -3.49, 8.652], [-7.556, -0.872, 8.652], [-7.556, -6.108, 8.652], [-6.045, -3.49, 8.652], [-4.534, -0.872, 8.652], [-15.113, -3.49, 8.652], [-13.601, -0.872, 8.652], [-1.511, -0.872, 8.652], [-9.068, 1.745, 8.652], [-15.113, -5.235, 6.996], [-13.601, -2.618, 6.996], [-12.09, 0.0, 6.996], [-12.09, -5.235, 6.996], [-10.579, -2.618, 6.996], [-9.068, 0.0, 6.996], [-9.068, -5.235, 6.996], [-7.556, -2.618, 6.996], [-6.045, 0.0, 6.996], [-6.045, -5.235, 6.996], [-4.534, -2.618, 6.996], [-3.022, 0.0, 6.996], [0.0, 0.0, 6.996], [-7.556, 0.872, 5.5], [-13.601, -4.363, 5.5], [-12.09, -1.745, 5.5], [-4.534, 0.872, 5.5], [-10.579, -4.363, 5.5], [-9.068, -1.745, 5.5], [-9.068, -6.98, 5.5], [-7.556, -4.363, 5.5], [-6.045, -1.745, 5.5], [-16.624, -4.363, 5.5], [-4.534, -4.363, 5.5], [-3.022, -1.745, 5.5], [-10.579, 0.872, 5.5], [-13.601, -6.108, 5.5], [-12.09, -3.49, 5.5], [-10.579, -0.873, 5.5], [-10.579, -6.108, 5.5], [-9.068, -3.49, 5.5], [-7.556, -0.873, 5.5], [-7.556, -6.108, 5.5], [-6.045, -3.49, 5.5], [-4.534, -0.873, 5.5], [-15.113, -3.49, 5.5], [-13.601, -0.873, 5.5], [-1.511, -0.873, 5.5], [-9.068, 1.745, 5.5], [-15.295, -8.573, 15.98], [-18.339, -9.324, 16.034], [-19.042, -12.428, 16.087], [-20.697, -7.188, 16.042], [-21.384, -10.258, 16.139], [-14.536, -5.536, 16.102], [-23.733, -8.124, 16.056], [-24.445, -11.225, 16.086], [-17.595, -6.414, 16.077], [-26.691, -8.961, 16.043], [-19.846, -4.197, 16.021], [-22.857, -5.032, 16.074], [-14.067, -7.234, 18.663], [-17.078, -8.105, 18.667], [-17.859, -11.138, 18.666], [-19.381, -5.919, 18.657], [-20.114, -8.943, 18.642], [-20.855, -12.043, 18.626], [-22.386, -6.792, 18.662], [-23.16, -9.848, 18.633], [-16.34, -5.054, 18.647], [-25.412, -7.661, 18.667], [-26.168, -10.738, 18.657], [-21.597, -3.729, 18.66], [-15.329, -8.534, 21.319], [-18.351, -9.406, 21.319], [-19.107, -12.46, 21.319], [-20.618, -7.225, 21.319], [-21.374, -10.279, 21.319], [-14.573, -5.48, 21.319], [-23.641, -8.098, 21.319], [-24.396, -11.152, 21.319], [-17.596, -6.352, 21.319], [-26.663, -8.97, 21.319], [-19.862, -4.171, 21.319], [-22.885, -5.044, 21.319], [-14.069, -7.225, 23.888], [-17.092, -8.098, 23.888], [-17.848, -11.151, 23.888], [-19.359, -5.916, 23.888], [-20.114, -8.97, 23.888], [-20.87, -12.024, 23.888], [-22.381, -6.789, 23.888], [-23.137, -9.843, 23.888], [-16.336, -5.044, 23.888], [-25.404, -7.661, 23.888], [-26.16, -10.715, 23.888], [-21.626, -3.735, 23.888]]}, "work_of_adhesion_is_capped": "The calculated work to part is larger than the metal's own work of cohesion, so the work of adhesion is the latter. The work to part is the interface's, and a margin of under about 0.1 J/m² doesn't settle which would break first.", "notes_on_the_results": {"known_limit": "The work to part is the strained film's, while the metal's surface energy is the unstrained one. The contact angle, the cap on the work of adhesion and any interface energy therefore mix the two, and may be biased where the strain changes the film's area by over 5%, as it does in this cell. The size of that bias wasn't calculated. "}, "run_times": ["search of a film's placings with PET-MAD (165 atoms): 56 s on 16 vCPUs (AMD EPYC).", "r²SCAN+rVV10 relaxation of a slab, 5 runs (48 to 165 atoms): 50 to 495 s each on 16 vCPUs (AMD EPYC, Intel Xeon)."]}